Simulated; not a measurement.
{"formula": "C13H13N3O4", "space_group": "Pc", "property": "band gap", "method": {"name": "HSE06, without phonons or spin–orbit coupling, but for the values that name the coupling", "program": "dft", "known_error": ""}, "notes": ["HSE06's band edges were sought on its k-mesh, at points where the ground state's bands lie at or near their edges, and where its own levels pointed to a narrower gap. So a place that symmetry doesn't fix is usually taken from those bands, and is only rough.", "Coordinates of k are in the reciprocal axes of the conventional cell."], "values": {"band_gap_eV": 2.78, "gap_type": "indirect", "valence_top_at": "near k = (0, 0.17, 0)", "conduction_bottom_at": "zone-boundary point k = (0, 0.5, 0)", "least_direct_gap_eV": 2.84, "least_direct_gap_at": "zone-boundary point k = (0, 0.5, 0)", "band_gap_with_spin_orbit_eV": 2.78}, "structure": {"cell": {"a": 13.821, "b": 3.764, "c": 12.652, "beta": 115.55}, "sites": [["C", "2a", 0, 0.0038, 0], ["C", "2a", 0.0946, 0.1211, 0.1082], ["C", "2a", 0.1011, 0.0571, 0.2213], ["C", "2a", 0.1792, 0.2986, 0.1039], ["C", "2a", 0.1876, 0.168, 0.3201], ["C", "2a", 0.2725, 0.3532, 0.3107], ["C", "2a", 0.4739, 0.1068, 0.72], ["C", "2a", 0.5655, 0.0581, 0.2024], ["C", "2a", 0.5663, 0.0638, 0.0926], ["C", "2a", 0.6519, 0.2019, 0.299], ["C", "2a", 0.6521, 0.2095, 0.0786], ["C", "2a", 0.7401, 0.3371, 0.2877], ["C", "2a", 0.7386, 0.3373, 0.1771], ["H", "2a", 0.0084, 0.0758, 0.921], ["H", "2a", 0.0362, 0.0847, 0.7292], ["H", "2a", 0.1832, 0.3653, 0.0225], ["H", "2a", 0.1935, 0.1184, 0.4071], ["H", "2a", 0.3243, 0.4528, 0.6872], ["H", "2a", 0.3715, 0.4095, 0.485], ["H", "2a", 0.4128, 0.3818, 0.8845], ["H", "2a", 0.5, 0.0459, 0.5171], ["H", "2a", 0.6492, 0.207, 0.3831], ["H", "2a", 0.6517, 0.2219, -0.0069], ["H", "2a", 0.8078, 0.4454, 0.3619], ["H", "2a", 0.9262, 0.124, 0.9952], ["H", "2a", 0.989, 0.283, 0.5], ["O", "2a", 0.3976, 0.2469, 0.632], ["O", "2a", 0.4798, 0.0989, 0.8213], ["O", "2a", 0.8215, 0.459, 0.5646], ["O", "2a", 0.9127, 0.4588, 0.7532], ["N", "2a", 0.2644, 0.4079, 0.2015], ["N", "2a", 0.3569, 0.4823, 0.4016], ["N", "2a", 0.8303, 0.4826, 0.164]], "relaxed_in": "r²SCAN+rVV10", "starting_structure": "a measured one from the Crystallography Open Database"}, "ground_state": {"method": "r²SCAN+rVV10", "program": "dft", "energy_above_hull_meV_per_atom": 269, "band_gap_eV": 1.93, "magnetic_order": "none"}, "notes_on_the_results": {"notes": ["Spin–orbit coupling doesn't change the gap in r²SCAN on this structure, and so is taken not to change HSE06's.", "The remaining notes are on the crystal's structure and ground state.", "Its volume ends 6% smaller and its cell's b ends 6% shorter than in the measured structure from which it began. The calculation leaves out thermal and zero-point expansion."]}, "run_times": {"this_property": ["HSE06 single point with band energies (66 atoms, 18 k-points, bands at 7 k-points): 85 s on 32 vCPUs (Intel Xeon).", "r²SCAN single point, 2 runs (66 atoms): 18 s (18 k-points) and 25 s (72 k-points) on 16 vCPUs.", "r²SCAN single point with band energies, 2 runs (66 atoms, 18 k-points): 11 s (bands at 14 k-points) and 47 s (bands at 51 k-points) on 16 vCPUs.", "r²SCAN+SOC single point with band energies (66 atoms, 18 k-points, with a search for the band edges over many further k-points): 2.9 min on 16 vCPUs (Intel Xeon).", "Together these used 2.0 vCPU-hours.", "Of these, the runs added for a study of the band edges with spin–orbit coupling (methods run: r²SCAN, r²SCAN+SOC) used 74 vCPU-minutes.", "A calculation may also rest on runs that weren't added for it."]}}